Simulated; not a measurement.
{"film": "amorphous Ga–Zn oxide (Ga:Zn = 1:5)", "defect": "a proton", "series": "Protons in whole cells of amorphous In–Ga–Zn oxides, from film to film", "method": "Plane-wave PAW DFT in our DFT code, at the one k-point (¼, ¼, ¼) and at the film's own fixed lattice. r²SCAN found the structures, with the middle of a smooth cutoff at 330 eV in the searches and then at 540 eV. HSE06, DD-PBE0 and HISS are single points at those structures, at 510 eV. DD-PBE0 has 1/ε∞ = 0.288 of exact exchange, by the film's calculated ε∞, and HISS is a double range-separated hybrid. An even number of electrons was relaxed without spin, and then tested for a lower magnetic state in r²SCAN, but not in the hybrids. \"HSE06, relaxed\" has each structure converged again in HSE06. The search alone was at the k-point (½, ½, ½). A site is named by the metals about its O in the perfect film. The proton was relaxed from three starts on every O, and from more on the lower ones, with no anneal of the film. The hydride was relaxed in holes throughout the cell, and again about the lowest. A minimum or a hop wasn't kept if its atoms that move over 0.5 Å are 20 or more, and form a chain across the cell, and so join their own images. A glass can relax for good when it's disturbed. So at low or limiting minima the defect was undone and the film relaxed, and any gain of over 0.05 eV was added back there, and at each minimum that is nearer to that film than to the first. That test can miss a gain, so a low site may still owe some of its depth to one. It can also find a gain that a form hadn't taken, which puts that form too high. At −1, H was also searched throughout the cell as a hydroxyl beside two electrons that metals trap, mostly by drawing two metals together as the O between them made way. That search was at (¼, ¼, ¼), and passed over any form whose undoing left the glass itself lower. Each such form has its own correction for images. It had no hops, so how fast it arises is unknown. Hops between those minima were then tried in rounds, the likeliest to carry the flow first, by nudged elastic bands or from guessed saddles, and each saddle was converged and relaxed down both sides. It gets the lesser of their gains, and lies no lower than either. A converged elastic band also joins its own ends, at its top, and a low one that failed to was run longer, with twice the images. A band can step over a narrow saddle or a gain, or pass through a minimum or a hop that spans the cell, and so may join its ends too low. The search paired only minima whose O lie within 3.5 Å in the perfect film, and tried at most two hops between two O. But the film can shift two O together, so a last stage also allowed pairs whose O lie further apart, and any hop that was guessed to be low. It tried those that were likely to lower the way across, in up to six rounds. The long-range barrier is the top of the lowest way that was found from a site to its own periodic image, over the cell's lowest site, without the zero-point energy. The diffusivity D is that of one defect in equilibrium on the whole periodic network, as the mean of three axes. The search aims at the lowest way in any direction, so D is often that of one channel, which repeats from cell to cell. Rates are from harmonic transition-state theory with quantum modes and no thermal expansion, times Skodje and Truhlar's tunnelling factor for a parabolic barrier. A prefactor is one saddle's rate divided by exp(−barrier/kT), so it includes the zero-point energy, which the barrier leaves out. Every method's rate has r²SCAN's prefactor, in which any other mode within 15 cm⁻¹ of zero counts as 15. The modes are the whole cell's, at the search's settings. A site's share of the time includes its vibrations' free energy, and a rate from the lowest site counts only for that site's share. Only the sites and saddles that matter most were converged at 540 eV, and have their own hybrids and modes. The rest keep the search's energies, moved as those moved on average, though a hybrid can reorder them by a few tenths of an eV. A linear fit of ours, of the hybrids' energies to interatomic distances, then picked any further minima of charge +1 that a hybrid might put under the lowest, and up to three of those were converged too. One was passed over if it lay in another relaxed film, or if its own or a neighbour's undoing showed a gain in r²SCAN, or by that fit one of over half its depth in a hybrid. No value is the fit's. It also picked saddles to converge, where their assumed heights made a hybrid's way across seem too low or too high. A step's free energy is never taken as lower than that of either end. Where unconverged minima more than halved D in that way, the weightiest were converged too. A missed hop would make D too low, and a missed deeper site too high. A real film also has rarer and deeper sites than one cell, and other defects that trap, so fewer defects should move more slowly there. A formation energy has the Fermi level at the same method's conduction edge, with the atoms at rest, counts O from ½O₂ and H from ½H₂, and has Kumagai and Oba's correction for a charge's images, as the mean over the cell's converged structures at that charge. The level is the Fermi level at which the lowest forms that were found at the two charges tie, wherever they lie in the cell. It's counted from that edge, so one in the gap is negative. D at the edge is for the Fermi level at the conduction edge, if the proton freely becomes the cell's lowest hydride or, where that was searched, its lowest hydroxyl beside two trapped electrons, which are assumed not to move. It counts H's own three modes in each. A hydride can in fact hop, which may raise it by several decades where the (+1/−1) level is in the gap, while a lower form at −1 would lower it. In, Ga and Zn count as bonded to O within 2.65, 2.35 and 2.5 Å, and to H within 2.45, 2.2 and 2.25. A bond to O is broken or made if it passes that by 0.15 Å on both sides.", "film's_making": "The film is modelled by 7 cubic, periodic and stoichiometric cells of 150 atoms, with no surface and no hydrogen of their own. A learned potential cooled each from a melt, at 30 K/ps from 1,900 to 700 K, at no pressure. Most compositions were cooled more slowly, but those like this one then tend to crystallise. 1 more of this film's cells was dropped for beginning to crystallise. r²SCAN relaxed the cells to zero pressure, though a cube keeps a shear stress of about 1 GPa, and aged them: it put a vacancy (neutral, and +2) or a proton at each O, or a hydride beside each metal atom, relaxed, undid that and relaxed again, and kept any form that was over 0.04 eV lower with no O–O or metal–metal bond. A wider search can still find lower ones. A sputtered or ALD film isn't made so, and its structure may differ.", "known_errors": "In six cells of different compositions, r²SCAN's search went on with more starts at every O and about 70% more hops, but within its limits on which minima it pairs. That moved the barrier by at most 0.04 eV (3%), and D at 300 °C by at most 0.4 of a decade. An anneal by a learned potential, of 32 ps at up to 900 K, then led to a deeper site in two, by 0.12 and 0.18 eV (9 and 15% of the barrier, and about a decade in D), or in all six, by up to 0.5, if changes that span the cell count. In 14 cells the lowest site and the two weightiest saddles were converged again in a cell eight times as large, in r²SCAN at the lower cutoff and with no new search. The heights of 27 saddles moved by 0.12 eV (root mean square; 9% of the mean barrier), and by up to 0.3, while 1 didn't converge. None of those cells was of lowered density. Some of a site's depth in a hybrid may be a gain of the film's that r²SCAN lacks. The remaining tests were of single hops in such films. At the full cutoff and with opposite finite differences, 12 hops' r²SCAN prefactors moved by 0.08 of a decade (root mean square; 20%), but the harmonic approximation itself wasn't tested. At the same structures, 31 r²SCAN barriers differed in VASP by 0.05 eV (root mean square; 6%). Against the RPA at the same structures, 36 barriers of defects with H were on average 12% lower in r²SCAN, and 7 to 8% in HSE06 and DD-PBE0, while HISS's scattered by 12%. For 24 of bare vacancies, the root mean square difference was 5% in HSE06 and DD-PBE0, 10% in r²SCAN and 14% in HISS.", "lab_check": "For H⁺ in crystalline In₂O₃, HSE06's diffusivity at 450 °C was 6 times the measured one, within our bar of 30 times, but its activation energy was 44% (0.21 eV) too high, which misses our bar of 25%. In amorphous InGaZnO₄, HSE06's diffusivity (a geometric mean of eight cells) was off from four measured ones by a factor of 12 (from the logarithms' root mean square), within the bar of 30, being about 12 times too low at 100 °C and 19 times too high at 400. Its activation energy was 54% (0.44 eV) over the slope through those four, which misses the bar of 25%, and the other methods' were 46 to 68% over. The search was widened after the first comparison, in which HSE06 had a factor of 14 and 61%. The four are from one study, by way of a later paper's figure, of films rich in H whose ratio we took to be 1:1:1, and don't lie on one line: deuterium's slope up to 200 °C is 0.89 eV, and H's from 300 °C is 1.29. In crystalline ZnO, where we set no bar as measured slopes disagree, HSE06's diffusivity at 300 °C was about 85 times two measured ones, which traps may lower. Models of films' anneals and transistors' drift that were built on like calculations have missed their tests against measurements.", "cell": {"name": "cell 1", "atoms": "Ga12 Zn60 O78", "side_Å": 12.43, "film's_density_g/cm³": 5.27, "defects_per_cm³": "5e+20"}, "search": "360 relaxations and 377 tried hops (17 of them in the last stage) gave 343 minima and 269 saddles that were kept. Of those, 7 sites and 16 tops were converged at 540 eV and kept, which in r²SCAN at 300 °C have 98% of the defect's time and 68% of the resistance. The main ones are given.", "lowest_sites": [{"site": "O 112 (Zn3)", "hydrogen": [{"nearest_O_Å": 1.023, "next_O_Å": 1.53, "between_those_O_Å": 2.54, "nearest_O's_metals": "Zn at 1.99 Å (4 O), Zn at 2.04 Å (4 O), Zn at 2.06 Å (4 O)", "Bader_charge_e": 0.62}], "film's_change": {"furthest_move": "O by 0.72 Å", "move_over_0.5_Å": "1 O", "bonds_made": "1 Zn–O"}, "over_the_lowest_eV": {"r²SCAN": 0.0, "HSE06": 0.0, "DD-PBE0": 0.0, "HISS": 0.0, "HSE06, relaxed": 0.0}, "share_of_the_defect's_time_in_r²SCAN": {"100 °C": "41%", "400 °C": "32%"}}, {"site": "O 112 (Zn3)", "hydrogen": [{"nearest_O_Å": 1.02, "next_O_Å": 1.55, "between_those_O_Å": 2.55, "nearest_O's_metals": "Zn at 1.99 Å (4 O), Zn at 2.05 Å (4 O), Zn at 2.06 Å (4 O)", "Bader_charge_e": 0.62}], "film's_change": {"furthest_move": "O by 0.74 Å", "move_over_0.5_Å": "1 O and 1 Zn", "bonds_broken": "1 Zn–O", "bonds_made": "2 Zn–O"}, "over_the_lowest_eV": {"r²SCAN": 0.0, "HSE06": 0.01, "DD-PBE0": 0.03, "HISS": 0.05, "HSE06, relaxed": 0.01}, "share_of_the_defect's_time_in_r²SCAN": {"100 °C": "51%", "400 °C": "39%"}}], "lowest_way_across_in_r²SCAN": {"steps": 13, "sites": "O 113 (Zn4), O 112 (Zn3), O 143 (Zn3), O 114 (GaZn3), O 116 (Zn4), O 81 (GaZn2), O 113 (Zn4)"}, "limiting_steps": [{"step": "the proton moves to another O", "top": "a saddle", "sites": ["GaZn3", "GaZn2"], "H_moves_Å": 1.76, "film's_change": {"furthest_move": "O by 0.47 Å", "bonds_made": "2 Zn–O"}, "hydrogen": [{"nearest_O_Å": 1.243, "next_O_Å": 1.26, "between_those_O_Å": 2.44, "nearest_O's_metals": "Ga at 1.90 Å (4 O), Zn at 2.07 Å (4 O), Zn at 2.12 Å (4 O)", "Bader_charge_e": 0.61}], "atoms_within_3.5_Å_of_the_moving_H_xyz": "H 0.00 0.00 0.00; O 0.50 0.64 -0.94; O -0.88 -0.73 0.53; Zn -1.43 -0.10 -1.40; Zn 2.35 -0.18 -1.39; Ga -0.78 -2.54 0.89; Ga 0.31 2.47 -1.43; O -2.68 1.05 -0.60; Zn -1.88 -0.14 2.43; O -0.33 3.13 0.24; O 2.95 -1.17 0.21; Zn -2.12 2.44 0.75; O 0.80 -2.77 1.76; Zn 3.01 0.19 1.69; O -1.56 -1.32 -2.80", "imaginary_wavenumber_cm⁻¹": 1244, "over_the_lowest_site_eV": {"r²SCAN": 1.51, "HSE06": 1.67, "DD-PBE0": 1.75, "HISS": 1.92, "HSE06, relaxed": 1.67}, "prefactor_from_r²SCAN's_lowest_site_THz": {"100 °C": 14000.0, "200 °C": 3600.0, "300 °C": 1700.0, "400 °C": 1100.0}, "share_of_the_network's_resistance_in_r²SCAN": {"100 °C": "17%", "400 °C": "8%"}}, {"step": "the proton turns on its O", "top": "a saddle", "sites": ["GaZn2"], "H_moves_Å": 2.61, "film's_change": {"furthest_move": "O by 0.67 Å", "move_over_0.5_Å": "1 O"}, "hydrogen": [{"nearest_O_Å": 0.98, "next_O_Å": 1.85, "between_those_O_Å": 2.75, "nearest_O's_metals": "Ga at 1.87 Å (4 O), Zn at 2.03 Å (4 O), Zn at 2.32 Å (4 O)", "Bader_charge_e": 0.58}], "atoms_within_3.5_Å_of_the_moving_H_xyz": "H 0.00 0.00 0.00; O 0.05 -0.66 -0.72; O -0.34 1.72 0.58; Zn 0.89 1.49 -0.89; Ga -0.82 -2.04 0.20; Zn -0.83 0.66 2.19; O -0.95 -1.35 1.91; Zn 1.43 -1.63 -1.83; O 2.70 1.01 -0.30; O 0.16 1.59 -2.61; O 1.85 -0.98 2.24; Zn 3.04 -0.70 0.75; O -2.42 -2.15 -0.66; Zn -2.98 -0.46 -1.55; O -2.81 1.60 -1.06; O 0.31 -3.43 -0.05", "imaginary_wavenumber_cm⁻¹": 290, "over_the_lowest_site_eV": {"r²SCAN": 1.41, "HSE06": 1.5, "DD-PBE0": 1.52, "HISS": 1.52, "HSE06, relaxed": 1.5}, "prefactor_from_r²SCAN's_lowest_site_THz": {"100 °C": 340.0, "200 °C": 370.0, "300 °C": 400.0, "400 °C": 430.0}, "share_of_the_network's_resistance_in_r²SCAN": {"100 °C": "10%", "400 °C": "14%"}}, {"step": "the proton moves to another O", "top": "a saddle", "sites": ["GaZn2", "Zn4"], "H_moves_Å": 1.93, "film's_change": {"furthest_move": "Zn by 1.10 Å", "move_over_0.5_Å": "3 Zn", "bonds_broken": "2 Zn–O", "bonds_made": "4 Zn–O"}, "hydrogen": [{"nearest_O_Å": 1.096, "next_O_Å": 1.38, "between_those_O_Å": 2.46, "nearest_O's_metals": "Ga at 1.88 Å (4 O), Zn at 1.96 Å (3 O), Zn at 2.04 Å (4 O)", "Bader_charge_e": 0.62}], "atoms_within_3.5_Å_of_the_moving_H_xyz": "H 0.00 0.00 0.00; O 0.21 0.65 0.85; O 0.00 -1.00 -0.96; Zn 2.07 0.23 0.36; Ga -0.64 -0.39 2.16; Zn -1.13 0.18 -2.17; O -2.29 -0.52 1.36; O 0.45 -1.83 2.06; Zn -1.07 -2.66 -0.44; Zn 0.60 2.62 1.22; O 2.40 1.24 -1.24; Zn 1.19 -1.94 -2.15; O -2.55 1.26 -1.45; Zn -2.96 1.12 0.43; O 0.17 3.15 -0.57; Ga 1.08 2.45 -1.99", "imaginary_wavenumber_cm⁻¹": 201, "over_the_lowest_site_eV": {"r²SCAN": 1.31, "HSE06": 1.39, "DD-PBE0": 1.4, "HISS": 1.38, "HSE06, relaxed": 1.39}, "prefactor_from_r²SCAN's_lowest_site_THz": {"100 °C": 130.0, "200 °C": 97.0, "300 °C": 79.0, "400 °C": 69.0}, "share_of_the_network's_resistance_in_r²SCAN": {"100 °C": "12%", "400 °C": "5%"}}, {"step": "the proton turns on its O", "top": "a saddle", "sites": ["Zn4"], "H_moves_Å": 2.53, "film's_change": {"furthest_move": "O by 0.61 Å", "move_over_0.5_Å": "1 O", "bonds_broken": "1 Zn–O"}, "hydrogen": [{"nearest_O_Å": 0.965, "next_O_Å": 2.5, "between_those_O_Å": 3.46, "nearest_O's_metals": "Zn at 1.91 Å (4 O), Zn at 1.94 Å (4 O)", "Bader_charge_e": 0.51}], "atoms_within_3.5_Å_of_the_moving_H_xyz": "H 0.00 0.00 0.00; O -0.84 0.03 -0.47; Zn 1.92 -0.78 -0.41; Zn -1.95 -0.63 0.94; Zn -0.92 1.82 -1.22; Zn 1.27 1.56 1.46; O 2.07 -0.21 1.39; O -0.08 2.70 0.26; O 1.03 -2.52 0.05; O 1.88 -0.21 -2.21; O -2.07 -2.50 0.44; O -1.40 -1.02 2.82; Ga -0.57 -3.43 -0.08", "imaginary_wavenumber_cm⁻¹": 145, "over_the_lowest_site_eV": {"r²SCAN": 1.3, "HSE06": 1.39, "DD-PBE0": 1.39, "HISS": 1.38, "HSE06, relaxed": 1.38}, "prefactor_from_r²SCAN's_lowest_site_THz": {"100 °C": 3.4, "200 °C": 4.2, "300 °C": 4.8, "400 °C": 5.3}, "share_of_the_network's_resistance_in_r²SCAN": {"100 °C": "4%", "400 °C": "4%"}, "sets_the_barrier_in": ["r²SCAN"]}, {"step": "the proton moves to another O", "top": "a saddle", "sites": ["Zn4", "GaZn3"], "H_moves_Å": 2.02, "film's_change": {"furthest_move": "Zn by 1.52 Å", "move_over_0.5_Å": "1 Zn", "bonds_broken": "2 Zn–O", "bonds_made": "2 Zn–O"}, "hydrogen": [{"nearest_O_Å": 1.188, "next_O_Å": 1.26, "between_those_O_Å": 2.41, "nearest_O's_metals": "Zn at 1.91 Å (3 O), Zn at 2.07 Å (5 O), Zn at 2.07 Å (4 O)", "Bader_charge_e": 0.61}], "atoms_within_3.5_Å_of_the_moving_H_xyz": "H 0.00 0.00 0.00; O -0.90 0.53 -0.56; O 0.69 -0.91 0.53; Zn -1.71 -1.24 0.13; Ga 1.08 -0.35 2.23; Zn 1.84 -1.60 -0.90; Zn -0.51 0.20 -2.57; O -0.32 0.78 2.60; Zn -0.98 2.42 -0.82; O 1.21 -0.65 -2.56; O -1.33 -2.57 -1.32; O -2.41 -1.31 1.90", "imaginary_wavenumber_cm⁻¹": 769, "over_the_lowest_site_eV": {"r²SCAN": 1.27, "HSE06": 1.35, "DD-PBE0": 1.39, "HISS": 1.47, "HSE06, relaxed": 1.35}, "prefactor_from_r²SCAN's_lowest_site_THz": {"100 °C": 590.0, "200 °C": 280.0, "300 °C": 180.0, "400 °C": 140.0}, "share_of_the_network's_resistance_in_r²SCAN": {"100 °C": "0%", "400 °C": "1%"}, "sets_the_barrier_in": ["HISS"]}, {"step": "the proton turns on its O", "top": "a saddle", "sites": ["Zn3"], "H_moves_Å": 2.35, "film's_change": {"furthest_move": "O by 0.74 Å", "move_over_0.5_Å": "1 O", "bonds_broken": "2 Zn–O"}, "hydrogen": [{"nearest_O_Å": 0.958, "next_O_Å": 2.2, "between_those_O_Å": 2.83, "nearest_O's_metals": "Zn at 1.95 Å (4 O), Zn at 1.97 Å (4 O)", "Bader_charge_e": 0.53}], "atoms_within_3.5_Å_of_the_moving_H_xyz": "H 0.00 0.00 0.00; O 0.55 0.71 0.33; Zn 0.16 -1.40 -1.57; O 0.60 -2.11 0.06; Zn -0.07 0.92 2.19; Zn 2.29 1.36 -0.24; Zn 2.07 -1.21 1.43; O 0.74 -0.06 -2.82; O -2.10 1.00 1.84; O 1.07 -0.50 2.94; O -1.57 -1.29 -2.54; O -1.11 3.10 -0.14; Zn -0.80 -3.11 0.97; Zn -2.69 2.04 0.22", "imaginary_wavenumber_cm⁻¹": 505, "over_the_lowest_site_eV": {"r²SCAN": 1.3, "HSE06": 1.4, "DD-PBE0": 1.41, "HISS": 1.39, "HSE06, relaxed": 1.4}, "prefactor_from_r²SCAN's_lowest_site_THz": {"100 °C": 110.0, "200 °C": 130.0, "300 °C": 140.0, "400 °C": 150.0}, "share_of_the_network's_resistance_in_r²SCAN": {"100 °C": "0%", "400 °C": "0%"}, "sets_the_barrier_in": ["HSE06", "DD-PBE0", "HSE06, relaxed"]}], "long-range_barrier_eV": {"r²SCAN": 1.29, "HSE06": 1.41, "DD-PBE0": 1.41, "HISS": 1.48, "HSE06, relaxed": 1.4}, "its_range_across_methods": {"eV": 0.18, "percent_of_their_mean": 13}, "that_barrier_plus_the_lowest_site's_formation_energy_eV": {"r²SCAN": 0.22, "HSE06": 0.52, "DD-PBE0": 0.95, "HISS": 0.91, "HSE06, relaxed": 0.53}, "level_(+1/−1)_between_the_lowest_forms,_with_H⁻_alone_at_−1,_from_the_conduction_edge_eV": {"r²SCAN": 0.69, "HSE06": 0.46, "DD-PBE0": 0.0, "HISS": 0.08, "HSE06, relaxed": 0.45}, "that_level_with_the_lower_of_H⁻_and_a_hydroxyl_beside_two_trapped_electrons_eV": {"r²SCAN": 0.6, "HSE06": 0.37, "DD-PBE0": -0.08, "HISS": 0.02, "HSE06, relaxed": 0.36}, "methods_agree_on_that_one's_sign": false, "diffusivity": {"100 °C": {"log10_of_D_in_cm²/s": {"r²SCAN": -18.3, "HSE06": -19.6, "DD-PBE0": -19.9, "HISS": -20.1, "HSE06, relaxed": -19.6}, "range_in_decades": 1.8, "log10_of_D_at_the_edge": {"r²SCAN": -18.3, "HSE06": -19.6, "DD-PBE0": -21.5, "HISS": -20.2, "HSE06, relaxed": -19.6}, "proton's_over_deuteron's_in_r²SCAN": 1.7}, "200 °C": {"log10_of_D_in_cm²/s": {"r²SCAN": -14.6, "HSE06": -15.6, "DD-PBE0": -15.8, "HISS": -16.0, "HSE06, relaxed": -15.6}, "range_in_decades": 1.4, "log10_of_D_at_the_edge": {"r²SCAN": -14.6, "HSE06": -15.6, "DD-PBE0": -17.1, "HISS": -16.1, "HSE06, relaxed": -15.6}, "proton's_over_deuteron's_in_r²SCAN": 1.5}, "300 °C": {"log10_of_D_in_cm²/s": {"r²SCAN": -12.1, "HSE06": -12.9, "DD-PBE0": -13.1, "HISS": -13.3, "HSE06, relaxed": -12.9}, "range_in_decades": 1.2, "log10_of_D_at_the_edge": {"r²SCAN": -12.1, "HSE06": -12.9, "HSE06, relaxed": -12.9}, "proton's_over_deuteron's_in_r²SCAN": 1.4}, "400 °C": {"log10_of_D_in_cm²/s": {"r²SCAN": -10.4, "HSE06": -11.1, "DD-PBE0": -11.2, "HISS": -11.5, "HSE06, relaxed": -11.1}, "range_in_decades": 1.0, "log10_of_D_at_the_edge": {"r²SCAN": -10.4, "HSE06": -11.1, "DD-PBE0": -12.1, "HISS": -11.6, "HSE06, relaxed": -11.1}, "proton's_over_deuteron's_in_r²SCAN": 1.3}}, "Arrhenius_fit_of_D": {"activation_energy_eV": {"r²SCAN": 1.31, "HSE06": 1.42, "DD-PBE0": 1.43, "HISS": 1.43, "HSE06, relaxed": 1.42}, "log10_of_D0_in_cm²/s": {"r²SCAN": -0.6, "HSE06": -0.4, "DD-PBE0": -0.5, "HISS": -0.8, "HSE06, relaxed": -0.5}}, "notes": ["The defect was undone at 71 minima of charge +1, and the film gained under 0.05 eV at each."], "run_times": ["rough r²SCAN relaxations of a search, in our DFT code, 68 runs (150 atoms): 7 to 16 s each on one H200.", "rough r²SCAN searches for saddles, from guesses or nudged elastic bands, with their descents, in our DFT code, 120 runs (151 atoms): 17 to 131 s each on one H200.", "rough r²SCAN nudged elastic bands with twice the images, and their saddles and descents, in our DFT code, 2 runs (151 atoms): 43 to 48 s each on one H200.", "rough r²SCAN searches for saddles, from guesses or nudged elastic bands, with their descents, in our DFT code, 17 runs (151 atoms): 85 to 615 s each on 8 vCPUs (AMD EPYC, Intel Xeon).", "rough r²SCAN relaxations of a search, in our DFT code, 9 runs (150 atoms): 24 to 74 s each on 8 vCPUs (AMD EPYC, Intel Xeon).", "r²SCAN relaxation and single point, in our DFT code, 7 runs (151 atoms): 11 to 15 s each on one H200.", "single points in HSE06, DD-PBE0, HISS, with the search for lower states, in our DFT code, 18 runs (151 atoms): 33 to 41 s each on one H200.", "HSE06 relaxation and single point, in our DFT code, 7 runs (151 atoms): 17 to 20 s each on one H200.", "the whole cell's rough r²SCAN force constants, by finite differences, in our DFT code, 18 runs (151 atoms): 90 to 109 s each on one H200.", "r²SCAN saddle search and single point, in our DFT code, 11 runs (151 atoms): 11 to 15 s each on one H200.", "HSE06 saddle search and single point, in our DFT code, 11 runs (151 atoms): 19 to 29 s each on one H200.", "the molecule H₂ in each method, in our DFT code (2 atoms): 46 s on one H200.", "r²SCAN saddle search and single point, in our DFT code, 5 runs (151 atoms): 176 to 184 s each on 8 vCPUs (AMD EPYC).", "single points in HSE06, DD-PBE0, HISS, with the search for lower states, in our DFT code, 5 runs (151 atoms): 37 to 58 s each on one H100.", "HSE06 saddle search and single point, in our DFT code, 5 runs (151 atoms): 21 to 34 s each on one H100.", "the whole cell's rough r²SCAN force constants, by finite differences, in our DFT code, 5 runs (151 atoms): 99 to 128 s each on one H100."]}